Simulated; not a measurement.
{"material": "amorphous Al₆₇Si₂₄Zr₉ oxynitride with 35% N", "family": "silicate glasses and oxynitrides", "design": {"base": "Al", "second": "Zr", "second_percent": 9, "third": "Si", "third_percent": 24, "fourth": null, "fourth_percent": 0, "nitrogen": 35}, "nominal_atomic_percent": {"Al": 27.72, "N": 20.52, "O": 38.11, "Si": 9.93, "Zr": 3.72}, "method": "One cell of this glass, which learned potentials quenched from the melt and DFT then relaxed. One cell's values scatter about the glass's. Springs kept the hot anions from pairing. So fast a quench leaves more disorder than a real glass has, and the composition may really crystallise or unmix. VASP then calculated the cells in r²SCAN+rVV10 at one k-point, without spin. A cell counts as relaxed if no force is over 0.15 eV/Å. A learned potential proposes how the ions follow a strain or a field, and directions in which it slides are pinned. That can leave one cell's modulus a fifth too high. The moduli are Voigt's averages, an upper bound. Neighbours are counted within 1.32 times the cation's usual distance to its three nearest anions, and their means are over the cations. The mean bond length averages each kind of bond's median. The formation energy is from the elements' crystals and molecules, whose runs had their own cutoff and k-meshes, with no correction. The electrons' responses are plain r²SCAN's. The spectrum is of independent electrons on a finer mesh, with the empty bands raised by HSE06's shift. Tauc's line is fitted where α is 30,000 to 200,000 per cm, and no gap is given where it ends well below the cells' lowest transitions. The index is at 633 nm, from ε∞ in a finite field, with that spectrum's dispersion.", "check_against_measurements": {"summary": "Against measurements on dense films and bulk glasses of oxides and oxynitrides, this method's mean error, and its root-mean-square error in a change, were: density 1% low and 5% (45 cases); Young's modulus 18% low and 21% (29 cases); index 1% high and 3% (34 cases); dielectric constant κ 3% low and 37% (76 cases); Tauc gap 13% low and 23% (31 cases, and 1 with no value). Over amorphous materials of all sorts, they were 1% high and 2% for 50 bond lengths, and 1% high and 13% for 53 coordination numbers. No formation energy or thermal conductivity was compared.", "properties": {"density": {"bar": "met", "least_change_taken_as_resolved": "12%"}, "Young's modulus": {"bar": "missed, with an error in a change of 21% (23% among films), against a bar of 11% and 64% for predicting no change", "least_change_taken_as_resolved": "26%"}, "refractive index": {"bar": "missed, with an error in a change of 4.1% among films, against a bar of 3.5% and 19% for predicting no change", "least_change_taken_as_resolved": "7%"}, "dielectric constant κ": {"bar": "missed, with an error in a change of 37% (45% among films), against a bar of 15% and 90% for predicting no change", "least_change_taken_as_resolved": "45%"}, "Tauc gap": {"bar": "missed, with an error in a change of 23%, against a bar of 9% and 39% for predicting no change", "least_change_taken_as_resolved": "26%"}, "mean bond length": {"bar": "missed, with an error in a change of 2.7% among films, against a bar of 2% and 22% for predicting no change", "least_change_taken_as_resolved": "4%"}, "mean coordination number": {"bar": "missed, with an error in a change of 13% (15% among films), against a bar of 10% and 69% for predicting no change", "least_change_taken_as_resolved": "17%"}}}, "atoms_in_the_cell": {"Al": 27, "N": 21, "O": 37, "Si": 10, "Zr": 4}, "density_g_per_cm3": 3.356, "youngs_modulus_gpa": 164.537, "mean_coordination": 4.415, "mean_bond_length_angstrom": 1.842, "formation_energy_ev_per_atom": -2.433, "bulk_modulus_gpa": 129.582, "shear_modulus_gpa": 63.855, "failures": [], "structure_from_the_learned_potential": {"cubic_cell_side_angstrom": 10.389, "positions_angstrom": {"Al": [[5.243, 6.009, 1.374], [7.907, 4.436, 2.232], [4.5, 0.6, 1.22], [7.281, 0.272, 8.579], [1.081, 0.551, 5.346], [0.015, 3.542, 1.513], [4.463, 5.201, 4.155], [5.737, 2.947, 2.346], [2.453, 7.125, 0.375], [0.792, 8.484, 2.505], [6.136, 1.686, 6.68], [4.946, 2.302, 9.526], [7.189, 4.055, 5.094], [9.335, 3.812, 7.176], [2.959, 2.376, 6.952], [8.724, 1.136, 6.029], [0.415, 0.798, 8.135], [3.075, 4.12, 1.772], [9.397, 9.351, 10.271], [9.402, 5.534, 4.166], [6.694, 8.54, 0.322], [9.898, 0.721, 3.219], [5.789, 9.38, 5.801], [6.528, 7.322, 4.007], [7.729, 7.551, 8.014], [4.16, 2.085, 4.233], [8.821, 6.906, 1.948]], "N": [[7.178, 0.12, 6.59], [3.755, 9.143, 4.087], [2.781, 0.168, 1.754], [0.469, 9.265, 0.901], [2.899, 6.29, 4.383], [7.814, 6.232, 3.391], [0.071, 1.561, 1.647], [1.458, 0.945, 9.689], [4.185, 3.677, 3.188], [5.046, 6.743, 3.048], [8.397, 0.521, 10.052], [3.208, 2.95, 8.743], [2.336, 7.417, 2.22], [3.628, 5.536, 0.59], [10.333, 6.932, 2.972], [1.932, 0.817, 7.011], [0.936, 9.882, 3.714], [8.155, 0.58, 2.525], [5.359, 1.172, 3.16], [0.826, 7.428, 7.231], [5.669, 4.98, 5.52]], "O": [[6.628, 9.18, 4.03], [8.649, 5.512, 0.884], [8.427, 3.032, 0.988], [8.751, 4.708, 5.669], [7.031, 3.454, 3.458], [2.593, 1.27, 4.336], [0.693, 5.377, 4.693], [0.752, 3.578, 10.237], [6.143, 6.904, 0.184], [7.022, 8.891, 8.98], [5.911, 7.567, 5.766], [3.972, 6.202, 7.302], [7.476, 2.566, 5.987], [3.18, 8.254, 9.633], [4.545, 2.092, 6.016], [9.989, 9.474, 8.51], [6.552, 6.264, 7.909], [5.478, 4.121, 9.238], [8.601, 8.003, 6.625], [4.581, 9.625, 7.078], [8.339, 8.287, 0.931], [9.033, 6.722, 8.936], [1.26, 6.317, 9.716], [1.501, 4.68, 2.283], [9.96, 1.546, 4.77], [9.67, 1.992, 7.375], [6.173, 1.684, 8.425], [9.525, 4.184, 2.952], [8.235, 4.012, 8.484], [2.527, 3.928, 6.294], [5.891, 9.685, 1.438], [2.902, 2.661, 0.882], [0.308, 4.928, 7.639], [4.319, 0.52, 9.767], [10.114, 9.997, 6.166], [6.269, 4.551, 1.36], [5.488, 2.102, 0.803]], "Si": [[0.21, 6.354, 8.486], [3.585, 7.624, 3.425], [1.261, 0.379, 0.931], [10.035, 8.623, 7.026], [6.58, 0.008, 2.878], [5.502, 6.195, 6.64], [2.647, 10.232, 3.412], [1.44, 6.056, 3.24], [8.699, 1.414, 1.064], [1.978, 2.568, 9.931]], "Zr": [[1.922, 5.771, 6.2], [7.352, 5.051, 9.751], [3.242, 9.833, 8.479], [3.753, 4.97, 9.006]]}}, "structure_relaxed_by_dft": {"cubic_cell_side_angstrom": 10.381, "positions_angstrom": {"Al": [[5.244, 6.005, 1.367], [7.903, 4.437, 2.233], [4.5, 0.606, 1.225], [7.275, 0.283, 8.585], [1.082, 0.557, 5.341], [0.019, 3.545, 1.519], [4.461, 5.199, 4.149], [5.736, 2.944, 2.338], [2.453, 7.118, 0.365], [0.78, 8.476, 2.498], [6.133, 1.684, 6.675], [4.937, 2.306, 9.522], [7.184, 4.046, 5.091], [9.326, 3.805, 7.166], [2.957, 2.367, 6.938], [8.731, 1.135, 6.032], [0.415, 0.792, 8.131], [3.073, 4.119, 1.759], [9.386, 9.341, 10.261], [9.394, 5.538, 4.167], [6.681, 8.537, 0.324], [9.886, 0.734, 3.222], [5.867, 9.365, 5.853], [6.522, 7.321, 4.005], [7.718, 7.543, 8.018], [4.147, 2.09, 4.228], [8.81, 6.903, 1.946]], "N": [[7.197, 0.124, 6.606], [3.713, 9.126, 4.083], [2.778, 0.174, 1.751], [0.471, 9.254, 0.892], [2.898, 6.27, 4.361], [7.799, 6.22, 3.38], [0.064, 1.564, 1.642], [1.464, 0.939, 9.676], [4.177, 3.675, 3.181], [5.042, 6.745, 3.041], [8.4, 0.526, 10.044], [3.205, 2.936, 8.728], [2.321, 7.402, 2.206], [3.625, 5.538, 0.591], [10.318, 6.933, 2.982], [1.932, 0.808, 7.007], [0.921, 9.878, 3.704], [8.148, 0.577, 2.529], [5.349, 1.173, 3.161], [0.812, 7.409, 7.217], [5.661, 4.967, 5.52]], "O": [[6.611, 9.18, 4.051], [8.65, 5.509, 0.881], [8.404, 3.038, 0.988], [8.738, 4.711, 5.669], [7.022, 3.451, 3.455], [2.581, 1.272, 4.33], [0.693, 5.376, 4.685], [0.758, 3.574, 10.235], [6.144, 6.896, 0.179], [7.018, 8.89, 8.973], [5.912, 7.554, 5.77], [3.968, 6.198, 7.293], [7.475, 2.554, 5.97], [3.182, 8.247, 9.617], [4.544, 2.088, 6.006], [9.984, 9.462, 8.504], [6.547, 6.251, 7.912], [5.447, 4.131, 9.233], [8.587, 7.987, 6.619], [4.608, 9.634, 7.072], [8.325, 8.281, 0.926], [9.024, 6.707, 8.929], [1.286, 6.291, 9.677], [1.496, 4.667, 2.274], [9.957, 1.556, 4.77], [9.67, 1.995, 7.375], [6.161, 1.689, 8.419], [9.516, 4.184, 2.952], [8.217, 3.998, 8.465], [2.526, 3.923, 6.288], [5.888, 9.677, 1.449], [2.918, 2.657, 0.871], [0.308, 4.912, 7.625], [4.318, 0.521, 9.766], [10.108, 9.991, 6.162], [6.264, 4.547, 1.362], [5.504, 2.098, 0.8]], "Si": [[0.206, 6.339, 8.471], [3.571, 7.616, 3.414], [1.26, 0.376, 0.928], [10.024, 8.615, 7.019], [6.572, 0.016, 2.887], [5.502, 6.18, 6.643], [2.631, 10.219, 3.405], [1.438, 6.053, 3.233], [8.686, 1.42, 1.063], [1.983, 2.561, 9.917]], "Zr": [[1.925, 5.774, 6.187], [7.341, 5.032, 9.746], [3.247, 9.837, 8.468], [3.708, 4.969, 8.999]]}}, "run_times": ["melt and quench on the learned potential PET-MAD-S 1.6 (with VASP's single points, to correct its pressure), 6 runs (99 to 104 atoms): 5,188 to 6,722 s each on 4 vCPUs (AMD EPYC, Intel Xeon).", "r²SCAN+rVV10 relaxation in VASP, 6 runs (99 to 104 atoms): 170 to 844 s each on 16 vCPUs (AMD EPYC, Intel Xeon).", "r²SCAN response to a field in VASP, 4 runs (99 to 104 atoms): 541 to 1,288 s each on 16 vCPUs (AMD EPYC, Intel Xeon).", "r²SCAN+rVV10 force constants in VASP, 4 runs (99 to 104 atoms): 352 to 618 s each on 16 vCPUs (AMD EPYC, Intel Xeon).", "r²SCAN+rVV10 elastic constants in VASP, 6 runs (99 to 104 atoms): 654 to 992 s each on 16 vCPUs (AMD EPYC).", "HSE06 levels in VASP, 4 runs (99 to 104 atoms): 143 to 194 s each on 16 vCPUs (AMD EPYC).", "r²SCAN optical spectrum in VASP, 4 runs (99 to 104 atoms): 366 to 804 s each on 16 vCPUs (AMD EPYC, Intel Xeon)."]}